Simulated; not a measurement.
{"formula": "LuAuSi", "space_group": "P-6m2", "property": "surface energy and work function", "of": {"face": "(1 0 -1 2)", "terminations": ["Au, with Au at 0.33 Å and 2 Lu at 0.59 Å beneath it as cut", "Si, with Si at 0.39 Å and 2 Lu at 0.63 Å beneath it as cut"]}, "method": {"name": "r²SCAN on a slab", "program": "dft", "known_error": "In our r²SCAN tests, work functions were 0.2 eV too low on average and up to 0.7 (37 faces of 16 crystals), and five elements' mean surface energies within 21% of measurement; compounds' are untested."}, "notes": ["The surface stress is rough: in our test on one face of a metal, it went from 0.8 to 1.9 N/m with the mesh and the thickness.", "The cut breaks 13.6 Lu–Au (2.93 to 3.19 Å), 13.6 Lu–Si (2.90 to 3.22 Å), 4.5 Au–Si (2.52 Å), 4.5 Lu–Lu (3.59 Å) and 2.3 Au–Au (3.13 Å) bonds per nm², for the two new faces together.", "The slab's two sides differ, so its energy and stress are their means, and any pair of numbers is in the order of the terminations.", "The slab is bare and stoichiometric. A learned potential (PET-OMat) chose its cut and starting positions, from which r²SCAN relaxed it, with its middle held. A reconstruction may have been missed, and no other thickness was tried.", "The values leave out spin–orbit coupling."], "caution": "Some of these results are doubtful; see the notes after them.", "values": {"mean_surface_energy_J_per_m2": 1.28, "work_function_eV": [4.17, 3.43], "mean_tensile_surface_stress_averaged_over_directions_N_per_m": 0.9, "outer_atoms_move_out_from_slab_middle_A": [{"Au": -0.18}, {"Si": -0.51}]}, "structure": {"cell": {"a": 4.282, "c": 7.175}, "sites": [["Lu", "1a", 0, 0, 0], ["Lu", "1b", 0, 0, 0.5], ["Au", "2h", "1/3", "2/3", 0.2181], ["Si", "2i", "2/3", "1/3", 0.2882]], "relaxed_in": "r²SCAN", "starting_structure": "a measured one from the Crystallography Open Database", "slab": {"atoms": 30, "thickness_A": 12.9, "surface_cell": {"a": 4.28, "b": 10.32, "gamma": 90.0}}}, "ground_state": {"method": "r²SCAN", "program": "dft", "energy_above_hull_meV_per_atom": 0, "magnetic_order": "none"}, "notes_on_the_results": {"notes": ["Relaxing moves Si atoms by up to 1.2 Å, so the values are of a face that has rearranged, and may no longer end as it was cut."]}, "run_times": {"this_property": ["The learned potential PET-OMat, first guess at the structure, which DFT may not use (6 atoms): 7 s on 4 vCPUs (AMD EPYC).", "The learned potential PET-OMat, screening and relaxations of candidate slabs, 3 runs (at most 112 atoms): from 33 s (1 face) to 3.7 min (12 faces) on 16 vCPUs (AMD EPYC), summing to 5.2 min.", "r²SCAN relaxation in a fixed cell, 5 runs (cell with vacuum): from 17 s (12 atoms, 81 k-points, 5 steps) to 81 s (24 atoms, 54 k-points, 7 steps) on 16 vCPUs, summing to 4.8 min.", "r²SCAN single point, 5 runs: from 42 s (12 atoms, 1,040 k-points) to 77 s (30 atoms, 78 k-points, cell with vacuum) on 16 vCPUs (AMD EPYC), summing to 5.1 min.", "r²SCAN single point, 4 runs: from 22 s (6 atoms, 1,690 k-points) to 83 s (6 atoms, 1,872 k-points) on 4 vCPUs (AMD EPYC), summing to 3.7 min.", "Together these used 4.3 vCPU-hours.", "These runs were for 5 cuts of its faces together."]}}